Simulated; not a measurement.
{"formula": "ZnSe", "space_group": "R3m", "property": "Seebeck coefficient against doping and temperature", "of": {"carriers": "holes"}, "method": {"name": "Boltzmann equation at a constant relaxation time, on r²SCAN's bands with spin–orbit coupling", "program": "The DFT code and BoltzTraP2 26.3.1", "known_error": "In our only tests with gaps over 1 eV in r²SCAN, on three oxides and TiCoSb, whose gaps reach 2.2 eV, it fell short of all 14 measured coefficients, typically by a third. Our checks add no k-points between the lines that a note describes, so a value can occasionally be off by several times what they show, above all where many bands cross near an edge, as in a supercell."}, "notes": ["Each mass is that of one parabolic band with as many holes and the same conductivity or Seebeck coefficient.", "The values without an axis are for grains of all orientations side by side.", "While one sign of carrier conducts, the coefficient depends on how the relaxation time changes with energy, and not on its length. The second set of values has scattering in proportion to the density of states, which in doped crystals missed measurements by more, nearly always falling short, and sometimes had the wrong sign.", "Doping only moves the Fermi level in the static crystal's bands, which is crude at 10²¹ per cm³. Phonon drag and polarons are left out, and whether the crystal can be so doped or so heated isn't calculated.", "The remaining notes are on the crystal's structure and ground state.", "The gap in r²SCAN is typically 20 to 30% too narrow, by our tests."], "caution": "Some of these results are doubtful; see the notes after them.", "structure": {"cell": {"a": 4.001, "c": 49.239}, "sites": [["Zn", "3a", 0, 0, 0], ["Zn", "3a", 0, 0, 0.1334], ["Zn", "3a", 0, 0, 0.2668], ["Zn", "3a", 0, 0, 0.4001], ["Zn", "3a", 0, 0, 0.5335], ["Se", "3a", 0, 0, 0.0499], ["Se", "3a", 0, 0, 0.1833], ["Se", "3a", 0, 0, 0.3166], ["Se", "3a", 0, 0, 0.45], ["Se", "3a", 0, 0, 0.5834]], "relaxed_in": "r²SCAN", "starting_structure": "a calculated one from the Alexandria database"}, "values": {"net_doping_per_cm3": [1e+18, 1e+19, 1e+20, 1e+21], "seebeck_coefficient_microvolt_per_K": {"300 K": [482, 292, 133, 38], "600 K": [594, 398, 211, 78], "900 K": [658, 460, 268, 116]}, "seebeck_coefficient_with_scattering_by_density_of_states_microvolt_per_K": {"300 K": [383, 200, 84, 11], "600 K": [513, 318, 148, 30], "900 K": [580, 382, 196, 54]}, "seebeck_coefficient_by_axis_microvolt_per_K": {"a": {"300 K": [471, 283, 131, 39], "600 K": [592, 395, 211, 81], "900 K": [658, 461, 270, 119]}, "c": {"300 K": [517, 321, 138, 35], "600 K": [602, 404, 211, 72], "900 K": [655, 457, 263, 108]}}, "conductivity_over_relaxation_time_1e18_per_ohm_m_s": {"300 K": [0.034, 0.33, 3.1, 24], "600 K": [0.03, 0.3, 2.9, 24], "900 K": [0.028, 0.28, 2.7, 23]}, "conductivity_over_relaxation_time_by_axis_1e18_per_ohm_m_s": {"a": {"300 K": [0.039, 0.38, 3.3, 27], "600 K": [0.033, 0.33, 3.1, 26], "900 K": [0.03, 0.3, 2.9, 26]}, "c": {"300 K": [0.024, 0.24, 2.6, 20], "600 K": [0.025, 0.25, 2.5, 19], "900 K": [0.023, 0.23, 2.2, 18]}}, "undoped_seebeck_coefficient_microvolt_per_K": {"900 K": -753}, "undoped_seebeck_coefficient_with_scattering_by_density_of_states_microvolt_per_K": {"900 K": -1001}, "undoped_seebeck_coefficient_by_axis_microvolt_per_K": {"a": {"900 K": -717}, "c": {"900 K": -821}}, "undoped_conductivity_over_relaxation_time_1e18_per_ohm_m_s": {"900 K": 6.5e-05}, "undoped_conductivity_over_relaxation_time_by_axis_1e18_per_ohm_m_s": {"a": {"900 K": 6.3e-05}, "c": {"900 K": 6.8e-05}}, "undoped_carriers_of_each_sign_per_cm3": {"900 K": 310000000000000.0}, "fermi_level_below_the_valence_band_top_eV": {"300 K": [-0.07, -0.01, 0.08, 0.3], "600 K": [-0.22, -0.09, 0.04, 0.29], "900 K": [-0.38, -0.2, -0.01, 0.27]}, "conductivity_mass_in_electron_masses": {"300 K": [0.82, 0.85, 0.92, 1.2], "600 K": [0.93, 0.94, 0.97, 1.2], "900 K": [1.0, 1.0, 1.0, 1.2]}, "seebeck_mass_in_electron_masses": {"300 K": [0.91, 0.96, 1.1, 1.3], "600 K": [1.1, 1.1, 1.1, 1.4], "900 K": [1.2, 1.2, 1.2, 1.4]}, "highest_power_factor_over_relaxation_time_1e10_W_per_m_K2_s": {"300 K": 5.5, "600 K": 15, "900 K": 32}, "doping_at_that_power_factor_per_cm3": {"300 K": 1e+20, "600 K": 3e+20, "900 K": 1e+21}, "seebeck_coefficient_at_that_power_factor_microvolt_per_K": {"300 K": 124, "600 K": 132, "900 K": 116}, "gap_of_these_bands_eV": 1.79}, "ground_state": {"method": "r²SCAN", "program": "dft", "energy_above_hull_meV_per_atom": 0, "magnetic_order": "none"}, "notes_on_the_results": {"notes": ["The bands have a gap of 1.79 eV, against a gap of 1.91 eV without spin–orbit coupling.", "The sums count the calculated bands' states within 1.2 eV of the band edges, with BoltzTraP2's limit on the Fermi function's argument (fd._FD_XMAX) set to 60. For the second set, our script finds the mean squared velocity at each energy in bins of 0.005 meV, on up to eight randomly shifted k-meshes.", "BoltzTraP2 interpolated the bands from 423 k-points that symmetry leaves distinct, and misses further points near the edges by about 1 meV. The crystal's lattice planes lie up to 16.4 Å apart, so each k-point near a band edge was put on a line of 16 across the zone, at right angles to those planes. As a check, the sums were repeated with lines of half as many, and with a Fourier series that is smoother from one line to the next, each time with other random shifts. That changes the given tables of Seebeck coefficients and conductivities by 3% or less, with a coefficient's size taken as at least 86 μV/K and at most 500.", "The undoped values hang on the gap, and the coefficient above all on the assumption that electrons and holes have the same relaxation time. At 900 K they hold only for a perfect crystal, since a real one's defects can outnumber so few carriers. At 300 and 600 K so few carriers cross the gap that they aren't given.", "The highest power factor is sought among the dopings of 10¹⁷ to 10²¹ per cm³ that give the coefficient the carriers' own sign, and leave the Fermi level within 0.5 eV of the gap. At 900 K it is still rising at one of those limits."]}, "run_times": {"this_property": ["r²SCAN+SOC single point with band energies, 3 runs (10 atoms, 49 k-points): from 16 s (bands at 21 k-points) to 45 s (bands at 47 k-points) on 16 vCPUs (Intel Xeon), summing to 83 s.", "r²SCAN+SOC single point with band energies (10 atoms, 49 k-points, bands at 3 k-points): 21 s on 4 vCPUs (Intel Xeon).", "r²SCAN+SOC single point with band energies, 2 runs (10 atoms, 49 k-points, bands at 179 k-points): 2.4 min each on 16 vCPUs (Intel Xeon).", "BoltzTraP2, band interpolation and Boltzmann transport, 3 runs (10 atoms, 30 bands): from 48 s to 64 s (both of those: 423 irreducible k-points) on 4 vCPUs (AMD EPYC), summing to 2.7 min.", "Together these used 1.9 vCPU-hours."]}}